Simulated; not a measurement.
{"formula": "Cu2Au6Al", "space_group": "P4_2/mnm", "property": "electric field gradients and quadrupole couplings", "method": {"name": "r²SCAN", "program": "dft", "known_error": "These runs use's own PAW data, which differ from the ground state's."}, "notes": ["The gradients are for atoms at rest. Vzz is the tensor's principal value of largest size. A coupling is the size of eQVzz/h, for the isotope's tabulated quadrupole moment Q (Stone, IAEA, INDC(NDS)-0833, 2021). A site's number counts its element's sites in the structure's order.", "Spin–orbit coupling is left out, which can move the gradients at and beside Au. In our tests it moved some heavy elements' by next to nothing, and Bi's in Bi₂Se₃ by over half."], "caution": "Some of these results are doubtful; see the notes after them.", "structure": {"cell": {"a": 8.229, "c": 4.208}, "sites": [["Cu", "4f", 0.3074, 0.3074, 0], ["Au", "4g", 0.3672, 0.6328, 0], ["Au", "8i", 0.0201, 0.6786, 0], ["Al", "2a", 0, 0, 0]], "relaxed_in": "r²SCAN", "starting_structure": "a calculated one from the Alexandria database"}, "values": {"sites": {"Cu": {"Vzz_1e21_V_per_m2": -0.62, "asymmetry": 0.46, "isotope": "63Cu", "quadrupole_coupling_size_MHz": 3.3, "highest_NQR_line_MHz": 1.71}, "Au1": {"Vzz_1e21_V_per_m2": -4.3, "asymmetry": 0.44, "Vzz_axis": "at right angles to c", "isotope": "197Au", "quadrupole_coupling_size_MHz": 56.8, "highest_NQR_line_MHz": 29.3}, "Au2": {"Vzz_1e21_V_per_m2": 7.4, "asymmetry": 0.01, "Vzz_axis": "at right angles to c (towards a neighbouring Au)", "isotope": "197Au", "quadrupole_coupling_size_MHz": 97.9, "highest_NQR_line_MHz": 49.0}, "Al": {"Vzz_1e21_V_per_m2": 0.86, "asymmetry": 0.05, "isotope": "27Al", "quadrupole_coupling_size_MHz": 3.06, "highest_NQR_line_MHz": 0.917}}}, "ground_state": {"method": "r²SCAN", "program": "dft", "energy_above_hull_meV_per_atom": 0, "magnetic_order": "none"}, "notes_on_the_results": {"notes": ["At Au1, a coarser mesh of k-points changes the gradient by 6%.", "By Löwdin's projections in the DFT code, Au1's d orbitals hold 9.70 electrons, and dxy + dx²−y² − (dxz + dyz)/2 − dz² is −0.04, with z along the axis of Vzz; Au2's d orbitals hold 9.74 electrons, and dxy + dx²−y² − (dxz + dyz)/2 − dz² is +0.03, with z along the axis of Vzz. These counts move charge from anions to cations, so they compare only between sites with like neighbours, and to about 0.03 electron. A positive imbalance makes Vzz more positive, but uneven p orbitals, which aren't counted, often outweigh it.", "The gradient at Au1 and Au2 is less sure than the known error says. Those of linear gold(I) were 11 to 38% too small, and those of square-planar gold(III) up to 1.9 mm/s off, most of all where the measured one is near zero.", "At Cu and Al, a coarser mesh of k-points may change the gradient by up to a quarter, or by 0.04 × 10²¹ V/m² where it is small."]}, "run_times": {"this_property": ["r²SCAN single point with electric field gradients (18 atoms, 648 k-points): 70 s on 4 vCPUs (Intel Xeon).", "r²SCAN single point with electric field gradients on a coarser k-mesh as a check (18 atoms, 300 k-points): 26 s on 4 vCPUs (Intel Xeon).", "r²SCAN single point (18 atoms, 300 k-points): 69 s on 4 vCPUs (Intel Xeon).", "Together these used 11 vCPU-minutes."]}}